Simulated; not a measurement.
{"formula": "Ba2AuGa4Al3", "space_group": "P-4m2", "property": "Bader charges", "method": {"name": "r²SCAN, with Bader's analysis of the density", "program": "our DFT code", "known_error": "In our tests on over 100 crystals, our DFT code's and VASP's mean charges of an element differed by 0.01 e in the median, and by about 0.3 e at most, in perchlorates, where our DFT code's match a calculation with all the electrons."}, "notes": ["Sites are numbered by element in the order of the structure's list, and are given only where an element's atoms differ by 0.05 e or more.", "A Bader charge is not an oxidation state: in a salt it's usually smaller, and in an alloy it also counts how the atoms share the space.", "Our own script averages the atoms' charges, and gives any maximum of the density on a bond between two like atoms of a non-metal or metalloid to those atoms.", "Electrons between the atoms, as in an electride, count as an atom's unless the density has a maximum there.", "The values leave out spin–orbit coupling."], "values": {"mean_charges_e": {"Ba": 1.19, "Au": -1.02, "Ga": -0.89, "Al": 0.73}, "charges_of_unlike_sites_e": {"Ga1": -1.03, "Ga2": -1.01, "Ga3": -0.75, "Al1": 0.86, "Al2": 0.66}, "mean_basin_volumes_Å3": {"Ba": 26.0, "Au": 27.1, "Ga": 24.9, "Al": 16.0}}, "structure": {"cell": {"a": 4.533, "c": 11.038}, "sites": [["Ba", "2g", 0, 0.5, 0.2515], ["Au", "1a", 0, 0, 0], ["Ga", "1c", 0.5, 0.5, 0.5], ["Ga", "1d", 0, 0, 0.5], ["Ga", "2g", 0, 0.5, 0.8714], ["Al", "1b", 0.5, 0.5, 0], ["Al", "2g", 0, 0.5, 0.6279]], "relaxed_in": "r²SCAN", "starting_structure": "a calculated one from the Alexandria database"}, "ground_state": {"method": "r²SCAN", "program": "our DFT code", "energy_above_hull_meV_per_atom": 62, "magnetic_order": "none"}, "run_times": {"this_property": ["Our DFT code, r²SCAN single point with Bader charges (10 atoms, 384 k-points): 42 s on 4 vCPUs (AMD EPYC)."]}}